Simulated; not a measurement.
{"formula": "EuGdCuO4", "space_group": "I4mm", "property": "effective masses", "method": {"name": "r²SCAN without spin–orbit coupling or phonons, as the bare bands' conductivity masses, averaged over each edge's carriers at 300 K", "program": "The DFT code and BoltzTraP2 26.3.1", "known_error": "We have no test on magnets, whose masses depend strongly on the functional."}, "notes": ["A carrier's mass is the harmonic mean over directions.", "The distance to the next band is the least at one k-point, among the states within 0.1 eV of the edge.", "The masses are averaged over magnetic domains.", "Spin–orbit coupling on its heavy atoms can change the masses markedly.", "The moments are held in their order, which a real crystal may have lost at 300 K. Another order, even of nearly the same energy, can halve or double a heavy mass.", "Values are capped at 50 mₑ. A heavier mass is only rough, and the interpolation's noise can make it far too light.", "The remaining notes are on the crystal's structure and ground state.", "r²SCAN puts Eu's filled 4f levels too high, which narrows the gap of a compound of divalent Eu or closes it, and its volume can be 5% too small. It also binds trivalent Eu too weakly, by about 0.6 eV for each Eu atom beyond its usual error, in our test against measurement. r²SCAN binds monovalent Cu in oxides too weakly against divalent Cu and the metal, by about 0.1 eV for each Cu atom in our test against measurement. So it makes Cu₂O unstable against CuO and Cu, though the real one is stable.", "Beside the open 4f shell of trivalent Ce, Eu or Yb, the gap in r²SCAN usually opens at the 4f levels, and was 4 to 8 times too narrow in our tests on five oxides.", "r²SCAN can choose the wrong magnetic order, or give one to a crystal that really has none."], "caution": "Some of these results are doubtful; see the notes after them.", "structure": {"cell": {"a": 3.883, "c": 11.899}, "sites": [["Eu", "2a", 0, 0, 0], ["Gd", "2a", 0, 0, 0.2986], ["Cu", "2a", 0, 0, 0.6481], ["O", "4b", 0, 0.5, 0.1471], ["O", "4b", 0, 0.5, 0.3965]], "relaxed_in": "r²SCAN", "starting_structure": "a calculated one, made by putting other elements into a structure from the Materials Project or the Crystallography Open Database and relaxing it with the learned potential PET-OMat"}, "values": {"electron_mass_mₑ": 0.87, "electron_masses_by_direction_mₑ": {"in the ab plane": 0.58, "along c": "over 50"}, "electron_density_of_states_mass_mₑ": 2.6, "effective_density_of_conduction_states_at_300_K_per_cm3": 1e+20, "distance_to_the_next_conduction_band_of_its_spin_eV": 0.22, "hole_mass_mₑ": 0.79, "hole_masses_by_direction_mₑ": {"in the ab plane": 0.52, "along c": "over 50"}, "hole_density_of_states_mass_mₑ": 2.3, "effective_density_of_valence_states_at_300_K_per_cm3": 8.9e+19, "distance_to_the_next_valence_band_of_its_spin_eV": 0.1}, "ground_state": {"method": "r²SCAN", "program": "dft", "energy_above_hull_meV_per_atom": 1, "magnetic_order": "antiferromagnetic"}, "notes_on_the_results": {"notes": ["Electrons: 0.58 mₑ in the ab plane and 2700 along c, with a harmonic mean of 0.87. Their density-of-states mass, with all bands and valleys, is 2.59 mₑ. At the edge's own wavevector, the next band of its spin lies 0.32 eV higher. Among the states within 0.1 eV of the edge, that vertical distance falls to about 0.22 eV.", "Holes: 0.52 mₑ in the ab plane and 840 along c, with a harmonic mean of 0.79. Their density-of-states mass, with all bands and valleys, is 2.32 mₑ. At the edge's own wavevector, the next band of its spin lies 0.25 eV lower. Among the states within 0.1 eV of the edge, that vertical distance falls to about 0.10 eV.", "The gap of these bands, 0.28 eV, is well under HSE06's, 2.49, but HSE06 can overstate the gaps of such compounds, so either may be the nearer.", "The real crystal may be a metal, without these band edges.", "The magnetic cell is twice as large as the crystal's primitive cell. That folds the bands, so the next band can be the same one, brought from another wavevector.", "The remaining notes are on the crystal's structure and ground state.", "Its Eu has a moment of about 6 μB, which marks it as trivalent, or nearly so. The real trivalent ion has no moment in its ground state, since its orbital moment, which is left out here, cancels its spin. r²SCAN also puts its one empty majority-spin 4f level at or just above the Fermi level, which closes any real gap or makes it far too narrow."]}, "run_times": {"this_property": ["r²SCAN single point with band energies, 7 runs (14 atoms, 600 k-points, spin-polarised): from 32 s (bands at 1 k-point) to 2.5 min (bands at 285 k-points) on 16 vCPUs, summing to 11 min.", "BoltzTraP2, band interpolation and Boltzmann transport (14 atoms, 12 bands, 788 irreducible k-points): 31 s on 4 vCPUs (AMD EPYC).", "Together these used 2.9 vCPU-hours."]}}